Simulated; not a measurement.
{"formula": "Y2MnRu2", "space_group": "Immm", "property": "magnetic ground state among collinear orders", "method": {"name": "r²SCAN", "program": "dft", "known_error": "On metals of V to Ni other than oxides and halides in our tests, it told rightly whether a magnet has a net moment or is an antiferromagnet in 82 of 96, made strong magnets' net moments 14% too large on average, and gave moments to 13 of 22 that have no magnetic order. Its competing phases and elements may have used any of our builds. Put on one zero, their energies agreed within 0.13 meV per atom in nine of ten, but about one magnetic run in fifty ended in another state."}, "notes": ["The moments are spins alone, and a site's is that within a sphere whose radius is about 0.4 of its atom's shortest bond.", "Plain r²SCAN's moments in the antiferromagnetic metals that we tested were about right where the measured ones are large, but 1 to 2 μB too high where those are about 2 μB or less. Plain r²SCAN also gives moments, small or large, to many metals that have no magnetic order."], "caution": "Some of these results are doubtful; see the notes after them.", "values": {"magnetic_order": "antiferromagnetic", "kind_of_order_is_decided_in_this_method": true, "net_moment_μB_per_formula_unit": 0.0, "site_moments_μB": {"Y": [0.07, -0.07], "Mn": [3.79, -3.79]}, "list_of_orders": [{"order": "the ground state's order (spins opposed in all of the Mn–Mn pairs at 4.20 Å, half at 5.54 Å and none at 5.58 Å)", "energy_meV_per_magnetic_atom": -21}, {"order": "parallel spins", "energy_meV_per_magnetic_atom": 0}, {"order": "spins opposed in all of the Mn–Mn pairs at 4.20 Å, half at 5.54 Å and all at 5.58 Å", "energy_meV_per_magnetic_atom": 14.9}, {"order": "spins opposed in none of the Mn–Mn pairs at 4.20 Å, all at 5.54 Å and none at 5.58 Å", "energy_meV_per_magnetic_atom": 19.6}]}, "structure": {"cell": {"a": 4.224, "b": 5.608, "c": 8.478}, "sites": [["Y", "4i", 0, 0, 0.2942], ["Mn", "2b", 0, 0.5, 0.5], ["Ru", "4g", 0, 0.2752, 0]], "relaxed_in": "r²SCAN", "starting_structure": "a calculated one from the Alexandria database"}, "ground_state": {"method": "r²SCAN", "program": "dft", "energy_above_hull_meV_per_atom": 13}, "notes_on_the_results": {"notes": ["By their coarse meshes of k-points, the list's energies can be several meV off.", "Spins are opposed in all of the Mn–Mn pairs at 4.22 Å and in half at 5.50 Å. The spins form alternating (101) layers, 3.8 Å apart.", "This is the lowest state found from five collinear starts. The list's distances and energies, per Mn, are from rougher runs with fewer k-points, on the structure relaxed from parallel spins. With the two compared states relaxed and with the full k-points, this state lies 33 meV per Mn below parallel spins. The list leaves out further states, from +61 up."]}}